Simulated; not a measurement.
{"formula": "Ir3Ga4", "space_group": "R-3m", "property": "electric field gradients and quadrupole couplings", "method": {"name": "r²SCAN", "program": "dft", "known_error": "These runs use's own PAW data, which differ from the ground state's."}, "notes": ["The gradients are for atoms at rest. Vzz is the tensor's principal value of largest size. A coupling is the size of eQVzz/h, for the isotope's tabulated quadrupole moment Q (Stone, IAEA, INDC(NDS)-0833, 2021). A site's number counts its element's sites in the structure's order.", "Spin–orbit coupling is left out, which can move the gradients at and beside Ir. In our tests it moved some heavy elements' by next to nothing, and Bi's in Bi₂Se₃ by over half."], "caution": "Some of these results are doubtful; see the notes after them.", "values": {"sites": {"Ir1": {"Vzz_1e21_V_per_m2": -0.35, "asymmetry": 0.0, "Vzz_axis": "along c (towards a neighbouring Ga)", "isotope": "191Ir", "quadrupole_coupling_size_MHz": 6.93, "highest_NQR_line_MHz": 3.46}, "Ir2": {"Vzz_1e21_V_per_m2": -0.48, "asymmetry": 0.0, "Vzz_axis": "along c (towards a neighbouring Ga)", "isotope": "191Ir", "quadrupole_coupling_size_MHz": 9.48, "highest_NQR_line_MHz": 4.74}, "Ga1": {"Vzz_1e21_V_per_m2": -7.77, "asymmetry": 0.0, "isotope": "69Ga", "quadrupole_coupling_size_MHz": 32.1, "highest_NQR_line_MHz": 16.1}, "Ga2": {"Vzz_1e21_V_per_m2": 7.21, "asymmetry": 0.0, "isotope": "69Ga", "quadrupole_coupling_size_MHz": 29.8, "highest_NQR_line_MHz": 14.9}}}, "structure": {"cell": {"a": 4.238, "c": 20.368}, "sites": [["Ir", "3a", 0, 0, 0], ["Ir", "6c", 0, 0, 0.2533], ["Ga", "6c", 0, 0, 0.1304], ["Ga", "6c", 0, 0, 0.3843]], "relaxed_in": "r²SCAN", "starting_structure": "a guess, made by putting other elements into a known structure and scaling its cell"}, "ground_state": {"method": "r²SCAN", "program": "dft", "energy_above_hull_meV_per_atom": 42, "magnetic_order": "none"}, "notes_on_the_results": {"notes": ["At Ir2, a coarser mesh of k-points changes the gradient by 5%.", "By Löwdin's projections in the DFT code, Ir1's d orbitals hold 8.13 electrons, and dxy + dx²−y² − (dxz + dyz)/2 − dz² is −0.01, with z along the axis of Vzz; Ir2's d orbitals hold 8.17 electrons, and dxy + dx²−y² − (dxz + dyz)/2 − dz² is −0.01, with z along the axis of Vzz. These counts move charge from anions to cations, so they compare only between sites with like neighbours, and to about 0.03 electron. A positive imbalance makes Vzz more positive, but uneven p orbitals, which aren't counted, often outweigh it.", "The gradient at Ir1 and Ir2 is less sure than the known error says.", "At Ga1 and Ga2, a coarser mesh of k-points may change the gradient by up to a quarter, or by 0.04 × 10²¹ V/m² where it is small."]}, "run_times": {"this_property": ["r²SCAN single point with electric field gradients (7 atoms, 4,000 k-points): 76 s on 4 vCPUs (Intel Xeon).", "r²SCAN single point with electric field gradients on a coarser k-mesh as a check (7 atoms, 2,048 k-points): 35 s on 4 vCPUs (Intel Xeon).", "r²SCAN single point (7 atoms, 864 k-points): 14 s on 4 vCPUs (AMD EPYC).", "Together these used 8.3 vCPU-minutes."]}}